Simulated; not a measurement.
{"formula": "Al2SbAs", "space_group": "I-42d", "property": "infrared spectrum", "method": {"name": "r²SCAN+rVV10, from the harmonic vibrations at Γ and the Born charges, with the response to a field in r²SCAN", "program": "dft", "known_error": "In our tests of r²SCAN on 200 measured infrared and Raman lines of 41 crystals, half of the frequencies were within 1.6% and nine in ten within 7%, soft ones worst, but no intensity was compared with a measurement."}, "notes": ["By symmetry, the optical modes are A1 + 3B1, seen in Raman spectra alone; 3B2 + 6E, seen in both Raman and infrared spectra; and 2A2, seen in neither.", "Only a few kinds of bond are examined in naming a mode's motion, so it may also stretch others.", "The lines are at their harmonic, transverse frequencies. Stability away from Γ wasn't calculated. Intensities are areas, averaged over directions and for a mole of the formula as it's written. A relative one has the largest as 100, and is null where symmetry forbids the line. Brackets give the direction of the field that is absorbed. Only the main shares of the kinetic energy are given.", "The values leave out spin–orbit coupling.", "The remaining notes are on the crystal's structure and ground state.", "The gap in r²SCAN+rVV10 is typically 20 to 30% too narrow, by our tests.", "With spin–orbit coupling a gap in r²SCAN+rVV10 is usually too narrow, so it needn't be nearer the real one than the gap without."], "values": {"infrared_active_lines": 9, "strongest_line_cm-1": 342, "its_intensity_km_per_mol": 695, "total_intensity_km_per_mol": 1176, "highest_polar_longitudinal_frequency_cm-1": 371, "lines": [{"frequency_cm-1": 82, "symmetry": "E (⊥ c)", "relative_intensity": 0, "raman_active": true, "kinetic_energy": "Sb 64%, Al 20%, As 16%"}, {"frequency_cm-1": 110, "symmetry": "B1", "relative_intensity": null, "raman_active": true, "kinetic_energy": "Sb 72%, As 15%"}, {"frequency_cm-1": 114, "symmetry": "E (⊥ c)", "relative_intensity": 0, "raman_active": true, "kinetic_energy": "As 49%, Al 27%, Sb 24%"}, {"frequency_cm-1": 115, "symmetry": "B2 (∥ c)", "relative_intensity": 0, "raman_active": true, "kinetic_energy": "As 45%, Sb 37%, Al 18%"}, {"frequency_cm-1": 171, "symmetry": "E (⊥ c)", "relative_intensity": 0, "raman_active": true, "kinetic_energy": "As 62%, Sb 36%"}, {"frequency_cm-1": 193, "symmetry": "B1", "relative_intensity": null, "raman_active": true, "kinetic_energy": "As 73%, Sb 23%"}, {"frequency_cm-1": 299, "symmetry": "E (⊥ c)", "relative_intensity": 3, "raman_active": true, "kinetic_energy": "Al 80%, Sb 19%"}, {"frequency_cm-1": 315, "symmetry": "B2 (∥ c)", "relative_intensity": 10, "raman_active": true, "kinetic_energy": "Al 86%"}, {"frequency_cm-1": 318, "symmetry": "A1", "relative_intensity": null, "raman_active": true, "kinetic_energy": "Al 100%"}, {"frequency_cm-1": 319, "symmetry": "A2", "relative_intensity": null, "raman_active": false, "kinetic_energy": "Al 100%"}, {"frequency_cm-1": 320, "symmetry": "E (⊥ c)", "relative_intensity": 11, "raman_active": true, "kinetic_energy": "Al 75%, As 19%", "motion": "stretches Al–As"}, {"frequency_cm-1": 323, "symmetry": "B1", "relative_intensity": null, "raman_active": true, "kinetic_energy": "Al 82%", "motion": "stretches Al–As"}, {"frequency_cm-1": 342, "symmetry": "E (⊥ c)", "relative_intensity": 100, "raman_active": true, "kinetic_energy": "Al 74%, As 22%", "motion": "stretches Al–As"}, {"frequency_cm-1": 346, "symmetry": "B2 (∥ c)", "relative_intensity": 46, "raman_active": true, "kinetic_energy": "Al 74%, As 25%", "motion": "stretches Al–As"}, {"frequency_cm-1": 369, "symmetry": "A2", "relative_intensity": null, "raman_active": false, "kinetic_energy": "Al 100%", "motion": "stretches Al–As"}]}, "structure": {"cell": {"a": 5.914, "c": 11.784}, "sites": [["Al", "8d", 0.2763, 0.25, 0.125], ["Sb", "4a", 0, 0, 0], ["As", "4b", 0, 0, 0.5]], "relaxed_in": "r²SCAN+rVV10", "starting_structure": "a calculated one from the Alexandria database"}, "ground_state": {"method": "r²SCAN+rVV10", "program": "dft", "energy_above_hull_meV_per_atom": 18, "magnetic_order": "none"}, "notes_on_the_results": {"notes": ["The Born charges, as means over directions and each element's atoms, are 2.03 for Al, −1.71 for Sb and −2.34 for As."]}, "run_times": {"this_property": ["r²SCAN+rVV10 finite-difference Γ-point phonons with their ground state (8 atoms, 75 k-points): 26 s on 16 vCPUs (AMD EPYC).", "r²SCAN DFPT permittivity and Born charges with their ground state (8 atoms, 75 k-points, 7×7×7 k-mesh for the density and further k-points of its own for the field's response): 73 s on 4 vCPUs (AMD EPYC).", "Together these used 12 vCPU-minutes."]}}